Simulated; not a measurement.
{"formula": "RhSbSe", "space_group": "P2_13", "property": "electric field gradients and quadrupole couplings", "method": {"name": "r²SCAN", "program": "dft", "known_error": "In our tests on 74 crystals, 83 quadrupole couplings of various elements lay typically 10% from the measured ones, and within 25% four times in five, though small ones can be far off."}, "notes": ["The gradients are for atoms at rest. Vzz is the tensor's principal value of largest size. A coupling is the size of eQVzz/h, for the isotope's tabulated quadrupole moment Q (Stone, IAEA, INDC(NDS)-0833, 2021).", "Spin–orbit coupling is left out, which can move the gradients at and beside Sb. In our tests it moved some heavy elements' by next to nothing, and Bi's in Bi₂Se₃ by over half."], "caution": "The crystal's structure or ground state is in some doubt; see the notes after the results.", "structure": {"cell": {"a": 6.224}, "sites": [["Rh", "4a", 0.2539, 0.2539, 0.2539], ["Sb", "4a", 0.6271, 0.6271, 0.6271], ["Se", "4a", 0.8713, 0.8713, 0.8713]], "relaxed_in": "r²SCAN", "starting_structure": "a calculated one from the Materials Project"}, "values": {"sites": {"Rh": {"Vzz_1e21_V_per_m2": -3.87, "asymmetry": 0.0}, "Sb": {"Vzz_1e21_V_per_m2": 37.3, "asymmetry": 0.0, "Vzz_axis": "along ⟨111⟩ (towards a neighbouring Se)", "isotope": "121Sb", "quadrupole_coupling_size_MHz": 490, "highest_NQR_line_MHz": 147}, "Se": {"Vzz_1e21_V_per_m2": 7.88, "asymmetry": 0.0}}}, "ground_state": {"method": "r²SCAN", "program": "dft", "energy_above_hull_meV_per_atom": 0, "magnetic_order": "none"}, "notes_on_the_results": {"notes": ["Among the atoms of Sb, Vzz lies along 4 different directions.", "By Löwdin's projections, Sb's p orbital along the axis of Vzz holds 0.78 electrons, and the two across it 1.13 each on average. These counts move charge from anions to cations, so they compare only between sites with like neighbours, and to about 0.03 electron. In our tests such counts followed large changes of a gradient, but not always those of about 10%.", "The remaining notes are on the crystal's structure and ground state.", "Without spin–orbit coupling, a narrow gap in r²SCAN of a compound of Sb, Te, Hg or Tl can be too wide as well as too narrow."]}, "run_times": {"this_property": ["r²SCAN single point with electric field gradients (12 atoms, 250 k-points): 15 s on 4 vCPUs (AMD EPYC).", "r²SCAN single point (12 atoms, 250 k-points): 24 s on 4 vCPUs (AMD EPYC).", "Together these used 2.6 vCPU-minutes."]}}